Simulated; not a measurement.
{"formula": "La4FeSn", "space_group": "P-1", "property": "altermagnetism and spin splitting", "method": {"name": "r²SCAN", "program": "dft", "known_error": "Its classing of a given order agreed with a second analysis for all 137 antiferromagnets in our tests, so it is as sure as the calculated order and structure."}, "notes": ["These values belong to the calculated collinear order, which may well not be the real one, and another order would have others.", "The values leave out spin–orbit coupling.", "The remaining notes are on the crystal's structure and ground state.", "r²SCAN puts the magnetic metals Cr, Fe and Co too low in energy beside many of their compounds, so one that has been made can seem unstable, most of all where that element is among its competing phases.", "r²SCAN can give a metal moments that are too large, or that the real one lacks, and can choose the wrong order."], "caution": "The crystal's structure or ground state is in some doubt; see the notes after the results.", "values": {"is_altermagnet": false, "largest_spin_moment_within_a_sphere_μB": 2.63}, "structure": {"cell": {"a": 6.346, "b": 8.037, "c": 8.64, "alpha": 113.22, "beta": 101.52, "gamma": 101.97}, "sites": [["La", "2i", 0.0333, 0.4146, 0.2323], ["La", "2i", 0.1568, 0.8887, 0.2384], ["La", "2i", 0.3603, 0.301, 0.6277], ["La", "2i", 0.4111, 0.1839, 0.0445], ["Fe", "2i", 0.3054, 0.5014, 0.9989], ["Sn", "2i", 0.2477, 0.8508, 0.6075]], "relaxed_in": "r²SCAN", "starting_structure": "a guess, made by putting other elements into a known structure and scaling its cell"}, "ground_state": {"method": "r²SCAN", "program": "dft", "energy_above_hull_meV_per_atom": 95, "magnetic_order": "antiferromagnetic", "kind_of_order_is_decided_in_this_method": false}, "notes_on_the_results": {"notes": ["In the calculated order, spins are parallel out to 8.20 Å, and opposed in all of the Fe–Fe pairs at 8.53 Å and in all at 8.56 Å. The real crystal's pattern can be another.", "It isn't an altermagnet, since a translation takes one spin's atoms to the other's, which makes the two spins' bands the same at every k-point. None of the orders that were searched is one.", "The remaining notes are on the crystal's structure and ground state.", "The crystal's relaxation began in space group C2/c with 12 atoms in the primitive cell, and didn't keep that symmetry.", "The magnetic order is undecided, since the lowest states are too close to rank with confidence."]}}